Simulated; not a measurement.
{"formula": "YIr2", "space_group": "Fd-3m", "property": "relaxed structure and ground state", "method": {"name": "PBE0", "program": "dft", "in_general": "The crystal is relaxed with density functional theory in a plane-wave PAW code, using PBE0, a hybrid functional with a quarter of exact exchange, with spin. DFT starts from a learned potential's guess (PET-MAD or PET-OMat) where that lies near the starting structure, and from the starting structure too where the guess goes far. A few collinear magnetic orders are tried wherever a moment survives, and the relaxation keeps the starting symmetry unless such an order lowers it. All this is at 0 K, for perfectly ordered crystals, without zero-point energy, spin–orbit coupling, a Hubbard U or long-range dispersion forces. Here r²SCAN relaxes each crystal first and searches its magnetic orders. PBE0 then relaxes it again on a coarser k-mesh, and its energy is corrected to the usual mesh by the change that r²SCAN shows between the two. In HSE06, where we tested it, that leaves an error of about 2 meV per atom in an insulator, and up to 20 in a metal. Where both functionals give a crystal no moments and a gap of over 0.15 eV, and r²SCAN shows that the coarser mesh displaces its structure, that is corrected in the same way."}, "notes": ["PBE0 began from r²SCAN's result, and ran on a coarser k-mesh. Its energy is corrected to the usual mesh by the change that r²SCAN shows between the two, which in a metal leaves it uncertain by 5 to 20 meV per atom."], "values": {"volume_Å3_per_atom": 17.7, "density_g_per_cm3": 14.81, "formation_energy_eV_per_atom": -0.882, "band_gap_eV": 0.0, "magnetic_order": "none"}, "structure": {"origin_choice": 2, "cell": {"a": 7.517}, "sites": [["Y", "8a", 0.125, 0.125, 0.125], ["Ir", "16d", 0.5, 0.5, 0.5]], "relaxed_in": "PBE0", "starting_structure": "a measured one from the Crystallography Open Database", "before_relaxation": {"space_group": "Fd-3m", "origin_choice": 2, "cell": {"a": 7.5}, "sites": [["Y", "8a", 0.125, 0.125, 0.125], ["Ir", "16d", 0.5, 0.5, 0.5]]}}, "measured": ["Measured at an unlisted temperature: a = 7.500 Å (Compton and Matthias, Acta Crystallographica 12, 651, 1959; COD 2310885). The relaxed volume is 0.7% larger."], "notes_on_the_results": {"notes": ["Relaxed YIr₂: space group Fd-3m, 6 atoms in the primitive cell, 17.70 Å³ per atom, 14.81 g/cm³", "Neighbours: Y has 12 Ir at 3.12 Å and 4 Y at 3.25 Å. Ir has 6 Ir at 2.66 Å and 6 Y at 3.12 Å [icosahedron].", "Formation energy: −0.882 eV per atom, from hcp Y (space group P6_3/mmc, ferromagnetic in the lowest state that our search found in PBE0, unlike the real metal) and fcc Ir (space group Fm-3m).", "Magnetism: no moments. No lower state with moments came from a search in r²SCAN, or from a start with high spins in PBE0.", "r²SCAN had relaxed the crystal to 17.85 Å³ per atom.", "Band gap (PBE0): none, so it is a metal."]}, "run_times": {"this_calculation": ["r²SCAN single point, 7 runs (6 atoms): from 4 s (7×7×7 k-mesh, light settings) to 10 s (7×7×7 k-mesh, spin-polarised, light settings) on 4 vCPUs (AMD EPYC), summing to 41 s.", "r²SCAN relaxation (6 atoms, 7×7×7 k-mesh, 5 steps): 6 s on 4 vCPUs (AMD EPYC).", "PBE0 single point, 3 runs (6 atoms, 5×5×5 k-mesh): from 15 s to 73 s (spin-polarised) on 16 vCPUs, summing to 2.0 min.", "PBE0 relaxation (6 atoms, 5×5×5 k-mesh, 4 steps): 47 s on 16 vCPUs (AMD EPYC).", "Together these used 48 vCPU-minutes."]}}